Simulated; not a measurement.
{"formula": "SrIr2Sn2", "space_group": "I4/mmm", "property": "orbital make-up of the electronic states", "method": {"name": "r²SCAN, with Löwdin's projections of the states", "program": "our DFT code", "known_error": "In our tests on 61 crystals, our DFT code and VASP agreed within 0.05 eV on a centre and 1 point on a share nine times in ten, but another choice of orbitals often changes a share by 10 to 60% of itself, and typically moves a centre by 0.1 eV, or by 0.3 for an early metal's d and 0.7 for a metal's p."}, "notes": ["Our DFT code projects the states on free atoms' orbitals, made orthogonal by Löwdin's method, and our own script averages over energy, so counts and shares are approximate.", "A shell's centre is the mean energy of the middle 80% of its filled states, over all its element's atoms, and its marks are the means around their 10% and 90% points. Its count includes its share of the bonds, so a formally empty shell has one too.", "Energies are from the Fermi level, and states are counted down to −12 eV, or −17 for Sn 5s and Sn 5p. A shell may have gaps between its marks, so its centre is a mean and needn't be a level. Weight in a distant band can pull a mark far out, and the centre too.", "Densities of states are of both spins, and are converged to about 5%, except beside narrow peaks and in dips. Those at the Fermi level are averaged over about 0.1 eV, so beside a steep edge they take in its tail.", "The rest of the states lies in shells that aren't named, such as most elements' outer s, or in no orbital, as between the atoms. Most metals' empty p shells aren't projected on, so their neighbours' counts and shares take in part of that weight.", "The empty d shell of Sr is projected on for the shares, and not for the counts.", "The d shell of Sr is wide enough to take in part of the neighbours' states, so its weight at the Fermi level can be too high.", "These states are calculated without spin–orbit coupling, which would split Ir 5d and Sn 5p."], "structure": {"cell": {"a": 4.519, "c": 10.933}, "sites": [["Sr", "2a", 0, 0, 0], ["Ir", "4e", 0, 0, 0.3871], ["Sn", "4d", 0, 0.5, 0.25]], "relaxed_in": "r²SCAN", "starting_structure": "a calculated one from the Open Quantum Materials Database"}, "values": {"filled_shells": {"Ir 5d": {"electrons_per_atom": 8.2, "centre_eV": -2.85, "lower_mark_eV": -4.6, "upper_mark_eV": -1.1}, "Sn 5s": {"electrons_per_atom": 1.4, "centre_eV": -8.06, "lower_mark_eV": -10.3, "upper_mark_eV": -3.4}, "Sn 5p": {"electrons_per_atom": 2.8, "centre_eV": -3.67, "lower_mark_eV": -7.4, "upper_mark_eV": -0.7}}, "states_at_the_fermi_level_per_eV_per_atom": 0.64, "mean_states_per_eV_per_atom_in_ranges_from_the_fermi_level": {"−1.5 to 0 eV": 0.53, "−0.3 to 0 eV": 0.67, "0 to 0.3 eV": 0.6, "0 to 1.5 eV": 0.5}, "shares_at_the_fermi_level_percent": {"Ir 5d": 49, "Sn 5p": 22, "Sr 4d": 14, "Sn 5s": 3, "the rest": 12}, "states_at_the_fermi_level_per_eV_per_atom_of_its_element": {"Sr 4d": 0.46, "Ir 5d": 0.78, "Sn 5s": 0.051, "Sn 5p": 0.35}}, "ground_state": {"method": "r²SCAN", "program": "our DFT code", "energy_above_hull_meV_per_atom": 62, "magnetic_order": "none"}, "notes_on_the_results": {"notes": ["Within 1.5 eV of the Fermi level the density of states, per eV and atom and averaged over about 0.1 eV, is highest (0.71) at −1.00 eV. Within 1.5 eV of the Fermi level it is lowest (0.26) at −1.40 eV.", "The remaining notes are on the crystal's structure and ground state.", "The crystal lies 62 meV per atom above another structure of this formula, one from OQMD in space group P4/nmm."]}, "run_times": {"this_property": ["Our DFT code, r²SCAN single point with density of states, 2 runs (5 atoms, 9×9×9 k-mesh, 16×16×16 k-mesh for the density of states): 42 to 43 s each on 4 vCPUs (Intel Xeon).", "Of these, the runs added for the analysis of the shells (methods run: r²SCAN) used 2.9 vCPU-minutes.", "Of these, the runs added for the analysis of the Fermi level (methods run: r²SCAN) used 2.8 vCPU-minutes.", "A calculation may also rest on runs that weren't added for it."]}}